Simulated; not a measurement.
{"series": "Permittivity and gap: perovskite SrTiO₃, as a (hkl) film at −1% biaxial strain", "what_changes": "the film's plane", "about": "These values are gathered from the members' own records, and the series may have further members that aren't given here. A pair of members is compared in the methods that have both. The methods disagree on it if two put it in opposite orders, each by more than any stated margin, and it's otherwise too close to tell if one is within that margin. Signs are counted likewise. A percentage is null where the mean size is within the margin. Agreement between methods doesn't show that they're right.", "quantities": [{"quantity": "1000 over the static permittivity normal to the film", "methods_and_checks": ["DFT in VASP at 0 K, in small ordered cells, from structures that the learned potential PET-MAD proposed. Each functional has its own relaxations. A ferroelectric cell's permittivity is that of one frozen domain. So a dopant or strain that makes it more polar can lower it here, and yet raise it at room temperature, by bringing the Curie point nearer. No such permittivity has a check against measurements. Of the checks against measurements that bear on such cells, r²SCAN+rVV10 passed 2 and missed 3, as the members' records say. Undoped SrTiO₃ is slightly ferroelectric here in r²SCAN+rVV10 and PBEsol, but not in the LDA, so a change that undoes this can raise its permittivity. The real crystal isn't polar even when cold, because of its ions' quantum motion, which is left out here."], "members": [{"member": "(001)", "note": "By formal charges, its ions' shifts give a polarisation in µC/cm² of 10.7 in r²SCAN+rVV10, 11.6 in PBEsol and 3.9 in the LDA. Its own record lists a doubt.", "r²SCAN+rVV10": 9.1, "PBEsol": 10.2, "LDA": 1.4}, {"member": "(110)", "note": "By formal charges, its ions' shifts give a polarisation in µC/cm² of 3.7 in r²SCAN+rVV10, 7.3 in PBEsol and 0 in the LDA. Its own record lists a doubt.", "r²SCAN+rVV10": 1.0, "PBEsol": 2.9, "LDA": 2.5}, {"member": "(111)", "note": "By formal charges, its ions' shifts give a polarisation in µC/cm² of 0 in r²SCAN+rVV10, 6.3 in PBEsol and 0 in the LDA. Its own record lists a doubt.", "r²SCAN+rVV10": 0.8, "PBEsol": 1.4, "LDA": 3.1}], "agreement": {"margin": 0.3, "all methods": {"on_each_member's_sign": {"agree": 3, "disagree": 0}, "on_each_pair's_order": {"agree": 0, "disagree": 3}}, "PBEsol against r²SCAN+rVV10": {"on_each_member's_sign": {"agree": 3, "disagree": 0}, "on_each_pair's_order": {"agree": 2, "disagree": 0, "too_close_to_tell": 1}, "mean_difference": 1.2, "mean_absolute_difference_as_percent_of_the_mean_size": 33.0, "mean_absolute_difference_in_changes_between_members_as_percent_of_their_mean_size": 15.7}, "LDA against r²SCAN+rVV10": {"on_each_member's_sign": {"agree": 3, "disagree": 0}, "on_each_pair's_order": {"agree": 0, "disagree": 2, "too_close_to_tell": 1}, "mean_difference": -1.3, "mean_absolute_difference_as_percent_of_the_mean_size": 105.5, "mean_absolute_difference_in_changes_between_members_as_percent_of_their_mean_size": 120.5}}}, {"quantity": "1000 over the mean static permittivity", "methods_and_checks": ["DFT in VASP at 0 K, in small ordered cells, from structures that the learned potential PET-MAD proposed. Each functional has its own relaxations. A ferroelectric cell's permittivity is that of one frozen domain. So a dopant or strain that makes it more polar can lower it here, and yet raise it at room temperature, by bringing the Curie point nearer. No such permittivity has a check against measurements. Of the checks against measurements that bear on such cells, r²SCAN+rVV10 passed 2 and missed 3, as the members' records say. Undoped SrTiO₃ is slightly ferroelectric here in r²SCAN+rVV10 and PBEsol, but not in the LDA, so a change that undoes this can raise its permittivity. The real crystal isn't polar even when cold, because of its ions' quantum motion, which is left out here."], "members": [{"member": "(001)", "note": "By formal charges, its ions' shifts give a polarisation in µC/cm² of 10.7 in r²SCAN+rVV10, 11.6 in PBEsol and 3.9 in the LDA. Its own record lists a doubt.", "r²SCAN+rVV10": 5.2, "PBEsol": 3.4, "LDA": 2.7}, {"member": "(110)", "note": "By formal charges, its ions' shifts give a polarisation in µC/cm² of 3.7 in r²SCAN+rVV10, 7.3 in PBEsol and 0 in the LDA. Its own record lists a doubt.", "r²SCAN+rVV10": 1.4, "PBEsol": 1.4, "LDA": 2.6}, {"member": "(111)", "note": "By formal charges, its ions' shifts give a polarisation in µC/cm² of 0 in r²SCAN+rVV10, 6.3 in PBEsol and 0 in the LDA. Its own record lists a doubt.", "r²SCAN+rVV10": 1.3, "PBEsol": 1.5, "LDA": 3.3}], "agreement": {"margin": 0.3, "all methods": {"on_each_member's_sign": {"agree": 3, "disagree": 0}, "on_each_pair's_order": {"agree": 0, "disagree": 1, "too_close_to_tell": 2}}, "PBEsol against r²SCAN+rVV10": {"on_each_member's_sign": {"agree": 3, "disagree": 0}, "on_each_pair's_order": {"agree": 2, "disagree": 0, "too_close_to_tell": 1}, "mean_difference": -0.533, "mean_absolute_difference_as_percent_of_the_mean_size": 25.3, "mean_absolute_difference_in_changes_between_members_as_percent_of_their_mean_size": 51.3}, "LDA against r²SCAN+rVV10": {"on_each_member's_sign": {"agree": 3, "disagree": 0}, "on_each_pair's_order": {"agree": 0, "disagree": 1, "too_close_to_tell": 2}, "mean_difference": 0.233, "mean_absolute_difference_as_percent_of_the_mean_size": 72.2, "mean_absolute_difference_in_changes_between_members_as_percent_of_their_mean_size": 115.4}}}, {"quantity": "the permittivity between fields of ±1 MV/cm normal to the film", "methods_and_checks": ["DFT in VASP at 0 K, in small ordered cells, from structures that the learned potential PET-MAD proposed. Each functional has its own relaxations. Of the checks against measurements that bear on such cells, r²SCAN+rVV10 passed none and missed 1, as the members' records say."], "members": [{"member": "(001)", "note": "The field switches it in every functional. Its own record lists a doubt.", "r²SCAN+rVV10": 273.0, "PBEsol": 281.0, "LDA": 223.0}, {"member": "(110)", "note": "The field switches it in r²SCAN+rVV10 and PBEsol. Its own record lists a doubt.", "r²SCAN+rVV10": 253.0, "PBEsol": 270.0, "LDA": 201.0}, {"member": "(111)", "note": "The field switches it in PBEsol. Its own record lists a doubt.", "r²SCAN+rVV10": 254.0, "PBEsol": 282.0, "LDA": 199.0}], "agreement": {"margin": 6.7, "all methods": {"on_each_member's_sign": {"agree": 3, "disagree": 0}, "on_each_pair's_order": {"agree": 1, "disagree": 0, "too_close_to_tell": 2}}, "PBEsol against r²SCAN+rVV10": {"on_each_member's_sign": {"agree": 3, "disagree": 0}, "on_each_pair's_order": {"agree": 1, "disagree": 0, "too_close_to_tell": 2}, "mean_difference": 17.7, "mean_absolute_difference_as_percent_of_the_mean_size": 6.8, "mean_absolute_difference_in_changes_between_members_as_percent_of_their_mean_size": 100.0}, "LDA against r²SCAN+rVV10": {"on_each_member's_sign": {"agree": 3, "disagree": 0}, "on_each_pair's_order": {"agree": 2, "disagree": 0, "too_close_to_tell": 1}, "mean_difference": -52.3, "mean_absolute_difference_as_percent_of_the_mean_size": 20.1, "mean_absolute_difference_in_changes_between_members_as_percent_of_their_mean_size": 25.0}}}, {"quantity": "the gap, in eV", "methods_and_checks": ["DFT in VASP at 0 K, in small ordered cells, from structures that the learned potential PET-MAD proposed. Each functional has its own relaxations, but for the hybrids and any G₀W₀, which are on the r²SCAN+rVV10 structures. Of the checks against measurements that bear on such cells, HSE06 passed 1 and missed none, as the members' records say."], "members": [{"member": "(001)", "note": "Its own record lists a doubt.", "r²SCAN+rVV10": 2.47, "PBEsol": 2.09, "LDA": 2.06, "HSE06": 3.6, "dielectric-dependent hybrid": 3.53}, {"member": "(110)", "note": "Its own record lists a doubt.", "r²SCAN+rVV10": 2.37, "PBEsol": 2.03, "LDA": 2.0, "HSE06": 3.48, "dielectric-dependent hybrid": 3.39}, {"member": "(111)", "note": "Its own record lists a doubt.", "r²SCAN+rVV10": 2.35, "PBEsol": 2.01, "LDA": 2.01, "HSE06": 3.47, "dielectric-dependent hybrid": 3.38}], "agreement": {"margin": 0.02, "all methods": {"on_each_member's_sign": {"agree": 3, "disagree": 0}, "on_each_pair's_order": {"agree": 2, "disagree": 0, "too_close_to_tell": 1}}, "PBEsol against r²SCAN+rVV10": {"on_each_member's_sign": {"agree": 3, "disagree": 0}, "on_each_pair's_order": {"agree": 2, "disagree": 0, "too_close_to_tell": 1}, "mean_difference": -0.353, "mean_absolute_difference_as_percent_of_the_mean_size": 14.7, "mean_absolute_difference_in_changes_between_members_as_percent_of_their_mean_size": 33.3}, "LDA against r²SCAN+rVV10": {"on_each_member's_sign": {"agree": 3, "disagree": 0}, "on_each_pair's_order": {"agree": 2, "disagree": 0, "too_close_to_tell": 1}, "mean_difference": -0.373, "mean_absolute_difference_as_percent_of_the_mean_size": 15.6, "mean_absolute_difference_in_changes_between_members_as_percent_of_their_mean_size": 58.3}, "HSE06 against r²SCAN+rVV10": {"on_each_member's_sign": {"agree": 3, "disagree": 0}, "on_each_pair's_order": {"agree": 2, "disagree": 0, "too_close_to_tell": 1}, "mean_difference": 1.12, "mean_absolute_difference_as_percent_of_the_mean_size": 46.7, "mean_absolute_difference_in_changes_between_members_as_percent_of_their_mean_size": 16.7}, "dielectric-dependent hybrid against r²SCAN+rVV10": {"on_each_member's_sign": {"agree": 3, "disagree": 0}, "on_each_pair's_order": {"agree": 2, "disagree": 0, "too_close_to_tell": 1}, "mean_difference": 1.04, "mean_absolute_difference_as_percent_of_the_mean_size": 43.3, "mean_absolute_difference_in_changes_between_members_as_percent_of_their_mean_size": 33.3}}}]}